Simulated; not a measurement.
{"subject": "A step of wet etching: the Si–O bond of Si(CH₃)F₂–OSiH₃, attacked in water by water, with 3 further water molecules", "context": "The cluster is a free molecule that stands for one site of a low-k organosilicate, with no lattice to hold it. The etchant is met in rinses and every aqueous bath. Clusters and etchants are crossed systematically, so this needn't be a workable etch, and one step's rate isn't a film's etch rate.", "cluster_smiles": "C[Si:1](F)(F)[O:2][SiH3]", "etchant_smiles": "[OH2:3]", "numbered_atoms": "1 is the centre, 2 leaves it, and 3 or an atom like it attacks. Protons on N, O, S and halogens are free to move, so the names are of the starting forms.", "total_charge": 0, "method": {"search": "A learned potential (OrbMol-v2), with a correction for the solvent that we fitted to DFT, searched at random for the complexes, intermediates and saddles, with protons passing directly or by way of the other molecules. It kept only paths on which the named etchant breaks the named bond, though a water may bind the centre too, and which leave the cluster's other bonds whole. So an attack by another of the molecules, on another bond or on a capping group may be faster. Most of that search ran on a quicker network that we taught to copy the potential, which then refined the lowest. All structures are closed shells, so no path by way of radicals, or of the solid's own electrons and holes, was searched.", "structures_and_vibrations": "B3LYP-D4 in PySCF, in a C-PCM continuum of water with SMD's radii (but at least 2 Å for metals), then converged the lowest candidates, followed each saddle downhill to both its ends by relaxations in short steps, and gave the vibrations, by differences of its forces. Its basis is def2-SVP on H to F, and def2-TZVP on heavier atoms without the main groups' f functions, with diffuse functions on N, chalcogens and halogens. Every structure, vibration and energy here is from DFT or beyond. ", "energies": "Final energies are single points by PySCF, in the def2-TZVPD basis with density fitting, in SMD's continuum of water at 25 °C, with SMD18's radii for Br and I and at least 2 Å for each metal. Elements past Kr have def2's scalar-relativistic core potentials, and there is no other relativity, no spin–orbit coupling and no counterpoise correction. The second continuum is C-PCM, with 1.2 times the van der Waals radii (1.32 Å for H, and at least 2.4 Å for metals) and no surface tensions. The values in a vacuum are on the same structures. There most ions with two or more negative charges don't bind their last electrons, which only the basis holds in. CCSD(T) is a composite estimate of its basis limit in a vacuum, with ωB97M-V's solvation energy added: Hartree–Fock in quadruple zeta, MP2's correlation extrapolated from triple and quadruple zeta (both by PySCF), and Psi4's DLPNO-CCSD(T) less its local MP2 in triple zeta, with its normal cut-offs, but for a tight one on pairs and looser ones on triples. The bases are jun-cc-pV(n+d)Z for H, B to F and Al to Cl, cc-pwCVnZ for the d block, and aug-cc-pwCVnZ less its highest diffuse shell for the heavier p block, with core potentials from Cu on. The d block's outer cores and the heavier p block's d shells are correlated, and other cores are frozen. On 14 small reactions of ours, the local approximation was 0.014 eV (0.6% of their mean size) from canonical CCSD(T) on average, and at most 0.04 eV (3%), and bound every complex a little too weakly.", "charges_and_bond_orders": "Charges, Wiberg's bond orders (both in intrinsic atomic orbitals) and frontier levels are ωB97M-V's in SMD. Atoms are numbered by their lines in that point's own structure, and angles are in degrees.", "free_energies": "A free energy adds to each method's energy the zero-point and thermal terms of a rigid rotor and harmonic oscillator, with Grimme's free-rotor entropy for soft modes, at 1 mol/L. Each state is the lowest arrangement that was found for it, with no symmetry number or entropy of conformers, so values are for one bond. Changes of conformer and of hydrogen bonds, the moves of protons away from an intermediate's centre or within the reactants' and products' complexes, and a metal's uptake of water are all taken to be fast.", "barriers_and_rates": "The barrier is the largest rise in free energy along the path, from the separate reactants, their complex, or any intermediate that is reached before that rise's top. B3LYP-D4, with estimated thermal terms, judges which minima off the path are so reached. But where such a minimum seemed deep enough to raise the barrier, and its way in lay within about 30 kJ/mol of that top, ωB97M-V at 25 °C settles it for all methods. Every method's barrier is along the path that is lowest by ωB97M-V, which needn't be its own lowest. Rates are Eyring's, with no tunnelling or recrossing. The continuum is that of pure water at 25 °C at every temperature, which is a rough stand-in for a hot or concentrated bath, and its own entropy is counted in the energy. Bringing molecules together costs a gas's entropy here, so a barrier from the separate reactants probably grows too fast with temperature, by roughly 15 kJ/mol in 100 K, and these rates give no reliable activation energy."}, "known_errors": "These calculations missed their check against measurements, in every method. On 31 measured rates of molecules in water, ωB97M-V's barriers are 13 kJ/mol (17%) off on average, which is over a hundredfold in rate. It orders 49 of 53 clearly different pairs of molecules' rates rightly, but its differences are about as far off as the measured ones are large. Against 19 etch rates of Si, Ge and their compounds, each taken as one site's barrier, it's 27 kJ/mol (30%) off, and orders only 16 of 21 clear pairs rightly, so it doesn't predict selectivities. Its 22 activation energies are 30 kJ/mol (51%) too low on average. No molecule tested an oxidation, fluoride's attack on Si, or any bond of Si or Ge but Si–O, and nothing tested HfO₂, ZrO₂, a low-k film or any III–V compound but AlN. For Si–O bonds, ωB97M-V's barriers are 13 kJ/mol (19%) too high on average for four methylsiloxanes with H₃O⁺ and OH⁻, but 30 (30%) too low against six etch rates of silica. In our own tests, three new searches in place of the one, with an earlier and less thorough way of following them up, moved 102 barriers by 4 kJ/mol (6%) on average, 13 of them by over 10, and by at most 26. Converging and vibrating the structures again in a triple-zeta basis on every atom moved 21 smaller cases' barriers by 1.2 kJ/mol (1.4%) on average, and by at most 4. The forces leave out the grid's response. Adding it, on a finer grid, moved 34 structures' free energies by 0.3 kJ/mol on average (0.4% of a typical barrier), and by at most 3.", "separate_reactants": {"about": "The zero of every level is the cluster alone at 1 mol/L, and the etchant together with its waters at 13.8 mol/L, which is pure water's 55.3 shared among such clusters, each in the continuum.", "cluster": {"centre": "Si2", "centre's_charge": 1.97, "centre's_neighbours": [{"atoms": "Si2–O5", "group": "O(Si), which leaves", "length_ang": 1.605, "bond_order": 0.78, "charge": -1.02, "hydrogen_bonds_accepted": 0}, {"atoms": "Si2–C1", "group": "CH₃", "length_ang": 1.823, "bond_order": 0.83, "charge": -0.95, "angle_from_the_leaving_atom": 114}, {"atoms": "Si2–F3", "group": "F", "length_ang": 1.613, "bond_order": 0.63, "charge": -0.58, "hydrogen_bonds_accepted": 0, "angle_from_the_leaving_atom": 108}, {"atoms": "Si2–F4", "group": "F", "length_ang": 1.613, "bond_order": 0.63, "charge": -0.58, "hydrogen_bonds_accepted": 0, "angle_from_the_leaving_atom": 108}], "highest_filled_eV": -11.465, "lowest_empty_eV": 0.799}, "etchant_with_its_waters": {"molecules": "4 H₂O", "highest_filled_eV": -11.552}}, "mechanism": "associative: the centre takes a new group, and the bond breaks afterwards", "lowest_path_found": [{"point": "the reactants' complex", "molecules": "Si₂CH₆OF₂ + 4 H₂O", "free_energy_at_25_C_kJ_per_mol": {"ωB97M-V": 22.7, "PBE0-D3(BJ)": 24.3, "r²SCAN-D4": 20.7, "LC-ωPBE-D3(BJ)": 24.1, "CCSD(T)": 25.6, "ωB97M-V in C-PCM": 26.6}, "energy_without_thermal_terms_by_ωB97M-V_kJ_per_mol": -21.3, "centre": "Si2", "centre's_charge": 1.96, "centre's_neighbours": [{"atoms": "Si2–O5", "group": "O(Si), which leaves", "length_ang": 1.606, "bond_order": 0.77, "charge": -1.01, "hydrogen_bonds_accepted": 0}, {"atoms": "Si2–C1", "group": "CH₃", "length_ang": 1.825, "bond_order": 0.83, "charge": -0.96, "angle_from_the_leaving_atom": 117}, {"atoms": "Si2–F3", "group": "F", "length_ang": 1.609, "bond_order": 0.63, "charge": -0.58, "hydrogen_bonds_accepted": 0, "angle_from_the_leaving_atom": 109}, {"atoms": "Si2–F4", "group": "F", "length_ang": 1.614, "bond_order": 0.63, "charge": -0.58, "hydrogen_bonds_accepted": 0, "angle_from_the_leaving_atom": 106}], "imaginary_modes_counted_as_real_per_cm": ["17i"]}, {"point": "saddle 1", "what": "Between the two ends of its descents, Si2–O10 forms.", "unstable_mode_per_cm": "133i", "that_mode_mostly_changes": ["Si2–O10"], "free_energy_at_25_C_kJ_per_mol": {"ωB97M-V": 43.8, "PBE0-D3(BJ)": 49.2, "r²SCAN-D4": 45.3, "LC-ωPBE-D3(BJ)": 48.0, "CCSD(T)": 50.1, "ωB97M-V in C-PCM": 48.3}, "energy_without_thermal_terms_by_ωB97M-V_kJ_per_mol": -7.6, "centre": "Si2", "centre's_charge": 1.9, "centre's_neighbours": [{"atoms": "Si2–O5", "group": "O(Si), which leaves", "length_ang": 1.63, "bond_order": 0.73, "charge": -1.01, "hydrogen_bonds_accepted": 0}, {"atoms": "Si2–C1", "group": "CH₃", "length_ang": 1.842, "bond_order": 0.82, "charge": -0.93, "angle_from_the_leaving_atom": 121}, {"atoms": "Si2–F3", "group": "F", "length_ang": 1.659, "bond_order": 0.57, "charge": -0.62, "hydrogen_bonds_accepted": 0, "angle_from_the_leaving_atom": 99}, {"atoms": "Si2–F4", "group": "F", "length_ang": 1.623, "bond_order": 0.62, "charge": -0.59, "hydrogen_bonds_accepted": 0, "angle_from_the_leaving_atom": 113}, {"atoms": "Si2–O10", "group": "OH₂", "length_ang": 2.322, "bond_order": 0.2, "charge": -0.76, "hydrogen_bonds_accepted": 0, "angle_from_the_leaving_atom": 83}]}, {"point": "intermediate 1", "what": "an adduct", "molecules": "Si₂CH₈O₂F₂ + 3 H₂O", "free_energy_at_25_C_kJ_per_mol": {"ωB97M-V": 42.1, "PBE0-D3(BJ)": 46.2, "r²SCAN-D4": 41.4, "LC-ωPBE-D3(BJ)": 44.0, "CCSD(T)": 48.8, "ωB97M-V in C-PCM": 46.7}, "energy_without_thermal_terms_by_ωB97M-V_kJ_per_mol": -12.1, "centre": "Si2", "centre's_charge": 1.88, "centre's_neighbours": [{"atoms": "Si2–O5", "group": "O(Si), which leaves", "length_ang": 1.65, "bond_order": 0.71, "charge": -1.02, "hydrogen_bonds_accepted": 0}, {"atoms": "Si2–C1", "group": "CH₃", "length_ang": 1.855, "bond_order": 0.8, "charge": -0.93, "angle_from_the_leaving_atom": 122}, {"atoms": "Si2–F3", "group": "F", "length_ang": 1.696, "bond_order": 0.52, "charge": -0.64, "hydrogen_bonds_accepted": 0, "angle_from_the_leaving_atom": 95}, {"atoms": "Si2–F4", "group": "F", "length_ang": 1.64, "bond_order": 0.6, "charge": -0.6, "hydrogen_bonds_accepted": 0, "angle_from_the_leaving_atom": 115}, {"atoms": "Si2–O10", "group": "OH₂", "length_ang": 1.995, "bond_order": 0.34, "charge": -0.72, "hydrogen_bonds_accepted": 0, "angle_from_the_leaving_atom": 87}]}, {"point": "saddle 2", "what": "Between the two ends of its descents, Si2–O5 breaks, H17 moves from O9 to O7, H23 moves from O10 to O9 and H24 moves from O7 to O5.", "unstable_mode_per_cm": "603i", "that_mode_mostly_changes": ["O9–H17", "O7–H17"], "free_energy_at_25_C_kJ_per_mol": {"ωB97M-V": 73.8, "PBE0-D3(BJ)": 70.2, "r²SCAN-D4": 60.4, "LC-ωPBE-D3(BJ)": 70.4, "CCSD(T)": 86.1, "ωB97M-V in C-PCM": 84.9}, "energy_without_thermal_terms_by_ωB97M-V_kJ_per_mol": 28.3, "centre": "Si2", "centre's_charge": 1.86, "centre's_neighbours": [{"atoms": "Si2–O5", "group": "O(Si), which leaves", "length_ang": 1.811, "bond_order": 0.49, "charge": -1.0, "hydrogen_bonds_accepted": 1}, {"atoms": "Si2–C1", "group": "CH₃", "length_ang": 1.869, "bond_order": 0.77, "charge": -0.93, "angle_from_the_leaving_atom": 92}, {"atoms": "Si2–F3", "group": "F", "length_ang": 1.668, "bond_order": 0.57, "charge": -0.6, "hydrogen_bonds_accepted": 0, "angle_from_the_leaving_atom": 87}, {"atoms": "Si2–F4", "group": "F", "length_ang": 1.734, "bond_order": 0.49, "charge": -0.66, "hydrogen_bonds_accepted": 0, "angle_from_the_leaving_atom": 174}, {"atoms": "Si2–O10", "group": "OH", "length_ang": 1.69, "bond_order": 0.68, "charge": -0.87, "hydrogen_bonds_accepted": 1, "angle_from_the_leaving_atom": 89}], "other_changing_bonds": [{"atoms": "O5–H24", "length_ang": 1.553, "bond_order": 0.17}, {"atoms": "O7–H17", "length_ang": 1.206, "bond_order": 0.42}, {"atoms": "O7–H24", "length_ang": 1.025, "bond_order": 0.66}, {"atoms": "O9–H17", "length_ang": 1.213, "bond_order": 0.41}, {"atoms": "O9–H23", "length_ang": 1.023, "bond_order": 0.66}, {"atoms": "O10–H23", "length_ang": 1.559, "bond_order": 0.17}]}, {"point": "the products' complex", "molecules": "SiCH₄OF₂ + SiH₄O + 3 H₂O", "free_energy_at_25_C_kJ_per_mol": {"ωB97M-V": 29.5, "PBE0-D3(BJ)": 24.6, "r²SCAN-D4": 23.2, "LC-ωPBE-D3(BJ)": 29.0, "CCSD(T)": 34.1, "ωB97M-V in C-PCM": 32.0}, "energy_without_thermal_terms_by_ωB97M-V_kJ_per_mol": -16.9, "centre": "Si2", "centre's_charge": 1.95, "centre's_neighbours": [{"atoms": "Si2–O5", "group": "OH(Si), which leaves", "length_ang": 4.041, "bond_order": 0, "charge": -0.91, "hydrogen_bonds_accepted": 1}, {"atoms": "Si2–C1", "group": "CH₃", "length_ang": 1.825, "bond_order": 0.84, "charge": -0.95}, {"atoms": "Si2–F3", "group": "F", "length_ang": 1.615, "bond_order": 0.63, "charge": -0.58, "hydrogen_bonds_accepted": 0}, {"atoms": "Si2–F4", "group": "F", "length_ang": 1.616, "bond_order": 0.63, "charge": -0.58, "hydrogen_bonds_accepted": 0}, {"atoms": "Si2–O7", "group": "OH", "length_ang": 1.615, "bond_order": 0.81, "charge": -0.91, "hydrogen_bonds_accepted": 1}]}], "barrier": {"at_25_C_kJ_per_mol": {"ωB97M-V": 73.8, "PBE0-D3(BJ)": 70.2, "r²SCAN-D4": 60.4, "LC-ωPBE-D3(BJ)": 70.4, "CCSD(T)": 86.1, "ωB97M-V in C-PCM": 84.9}, "range_over_the_methods_kJ_per_mol": 25.7, "that_range_as_percent_of_ωB97M-V's_barrier": 35, "by_ωB97M-V_it_runs": "from the separate reactants to saddle 2", "its_parts_by_ωB97M-V_kJ_per_mol": {"energy_in_a_vacuum": 84.3, "the_continuum": -56.0, "zero_point_energy": -1.4, "thermal_enthalpy": -2.5, "minus_T_times_entropy": 49.4}, "the_same_rise_by_the_structures'_B3LYP-D4_kJ_per_mol": 74.8}, "rates": [{"celsius": 25, "barrier_by_ωB97M-V_kJ_per_mol": 73.8, "log10_of_the_rate_per_second_in_pure_water": {"ωB97M-V": -0.1, "PBE0-D3(BJ)": 0.5, "r²SCAN-D4": 2.2, "LC-ωPBE-D3(BJ)": 0.5, "CCSD(T)": -2.3, "ωB97M-V in C-PCM": -2.1}}, {"celsius": 80, "barrier_by_ωB97M-V_kJ_per_mol": 83.4, "log10_of_the_rate_per_second_in_pure_water": {"ωB97M-V": 0.5, "PBE0-D3(BJ)": 1.1, "r²SCAN-D4": 2.5, "LC-ωPBE-D3(BJ)": 1.0, "CCSD(T)": -1.3, "ωB97M-V in C-PCM": -1.1}}, {"celsius": 160, "barrier_by_ωB97M-V_kJ_per_mol": 97.6, "log10_of_the_rate_per_second_in_pure_water": {"ωB97M-V": 1.2, "PBE0-D3(BJ)": 1.6, "r²SCAN-D4": 2.8, "LC-ωPBE-D3(BJ)": 1.6, "CCSD(T)": -0.3, "ωB97M-V in C-PCM": -0.1}}], "another_path": {"mechanism": "associative: the centre takes a new group, and the bond breaks afterwards", "points": ["the reactants' complex", {"point": "saddle 3", "what": "Between the two ends of its descents, Si2–O8 forms, H18 moves from O7 to O10 and H19 moves from O8 to O7.", "unstable_mode_per_cm": "371i", "that_mode_mostly_changes": ["O7–H18", "O10–H18"], "free_energy_at_25_C_kJ_per_mol": {"ωB97M-V": 77.5, "PBE0-D3(BJ)": 72.7, "r²SCAN-D4": 62.8, "LC-ωPBE-D3(BJ)": 73.4, "CCSD(T)": 92.1, "ωB97M-V in C-PCM": 87.5}, "energy_without_thermal_terms_by_ωB97M-V_kJ_per_mol": 26.6, "centre": "Si2", "centre's_charge": 1.86, "centre's_neighbours": [{"atoms": "Si2–O5", "group": "O(Si), which leaves", "length_ang": 1.674, "bond_order": 0.68, "charge": -1.02, "hydrogen_bonds_accepted": 0}, {"atoms": "Si2–C1", "group": "CH₃", "length_ang": 1.869, "bond_order": 0.77, "charge": -0.93, "angle_from_the_leaving_atom": 122}, {"atoms": "Si2–F3", "group": "F", "length_ang": 1.66, "bond_order": 0.58, "charge": -0.61, "hydrogen_bonds_accepted": 0, "angle_from_the_leaving_atom": 120}, {"atoms": "Si2–F4", "group": "F", "length_ang": 1.744, "bond_order": 0.48, "charge": -0.65, "hydrogen_bonds_accepted": 0, "angle_from_the_leaving_atom": 90}, {"atoms": "Si2–O8", "group": "OH", "length_ang": 1.816, "bond_order": 0.49, "charge": -0.84, "hydrogen_bonds_accepted": 2, "angle_from_the_leaving_atom": 86}], "other_changing_bonds": [{"atoms": "O7–H18", "length_ang": 1.278, "bond_order": 0.36}, {"atoms": "O7–H19", "length_ang": 1.023, "bond_order": 0.67}, {"atoms": "O8–H19", "length_ang": 1.568, "bond_order": 0.17}, {"atoms": "O10–H18", "length_ang": 1.151, "bond_order": 0.48}]}, {"point": "intermediate 2", "what": "an adduct", "molecules": "Si₂CH₇O₂F₂⁻ + H₃O⁺ + 2 H₂O", "free_energy_at_25_C_kJ_per_mol": {"ωB97M-V": 59.2, "PBE0-D3(BJ)": 59.5, "r²SCAN-D4": 50.1, "LC-ωPBE-D3(BJ)": 59.5, "CCSD(T)": 70.9, "ωB97M-V in C-PCM": 70.1}, "energy_without_thermal_terms_by_ωB97M-V_kJ_per_mol": -4.5, "centre": "Si2", "centre's_charge": 1.85, "centre's_neighbours": [{"atoms": "Si2–O5", "group": "O(Si), which leaves", "length_ang": 1.691, "bond_order": 0.65, "charge": -1.0, "hydrogen_bonds_accepted": 1}, {"atoms": "Si2–C1", "group": "CH₃", "length_ang": 1.867, "bond_order": 0.79, "charge": -0.92, "angle_from_the_leaving_atom": 121}, {"atoms": "Si2–F3", "group": "F", "length_ang": 1.754, "bond_order": 0.45, "charge": -0.66, "hydrogen_bonds_accepted": 0, "angle_from_the_leaving_atom": 90}, {"atoms": "Si2–F4", "group": "F", "length_ang": 1.746, "bond_order": 0.45, "charge": -0.63, "hydrogen_bonds_accepted": 1, "angle_from_the_leaving_atom": 89}, {"atoms": "Si2–O9", "group": "OH", "length_ang": 1.708, "bond_order": 0.66, "charge": -0.84, "hydrogen_bonds_accepted": 1, "angle_from_the_leaving_atom": 115}]}, {"point": "saddle 4", "what": "Between the two ends of its descents, H21 moves from O9 to O5.", "unstable_mode_per_cm": "337i", "that_mode_mostly_changes": ["O5–H21", "O9–H21"], "free_energy_at_25_C_kJ_per_mol": {"ωB97M-V": 66.5, "PBE0-D3(BJ)": 62.4, "r²SCAN-D4": 55.2, "LC-ωPBE-D3(BJ)": 62.4, "CCSD(T)": 78.5, "ωB97M-V in C-PCM": 74.8}, "energy_without_thermal_terms_by_ωB97M-V_kJ_per_mol": 13.8, "centre": "Si2", "centre's_charge": 1.87, "centre's_neighbours": [{"atoms": "Si2–O5", "group": "O(Si), which leaves", "length_ang": 1.857, "bond_order": 0.43, "charge": -0.94, "hydrogen_bonds_accepted": 1}, {"atoms": "Si2–C1", "group": "CH₃", "length_ang": 1.863, "bond_order": 0.78, "charge": -0.93, "angle_from_the_leaving_atom": 91}, {"atoms": "Si2–F3", "group": "F", "length_ang": 1.658, "bond_order": 0.57, "charge": -0.59, "hydrogen_bonds_accepted": 0, "angle_from_the_leaving_atom": 86}, {"atoms": "Si2–F4", "group": "F", "length_ang": 1.719, "bond_order": 0.51, "charge": -0.65, "hydrogen_bonds_accepted": 0, "angle_from_the_leaving_atom": 173}, {"atoms": "Si2–O7", "group": "OH", "length_ang": 1.683, "bond_order": 0.7, "charge": -0.87, "hydrogen_bonds_accepted": 1, "angle_from_the_leaving_atom": 87}], "other_changing_bonds": [{"atoms": "O5–H21", "length_ang": 1.278, "bond_order": 0.35}, {"atoms": "O9–H21", "length_ang": 1.147, "bond_order": 0.48}]}, {"point": "intermediate 3", "what": "an adduct", "molecules": "Si₂CH₈O₂F₂ + 3 H₂O", "free_energy_at_25_C_kJ_per_mol": {"ωB97M-V": 56.7, "PBE0-D3(BJ)": 57.6, "r²SCAN-D4": 53.3, "LC-ωPBE-D3(BJ)": 56.2, "CCSD(T)": 65.3, "ωB97M-V in C-PCM": 59.6}, "energy_without_thermal_terms_by_ωB97M-V_kJ_per_mol": 3.1, "centre": "Si2", "centre's_charge": 1.89, "centre's_neighbours": [{"atoms": "Si2–O5", "group": "OH(Si), which leaves", "length_ang": 1.996, "bond_order": 0.32, "charge": -0.86, "hydrogen_bonds_accepted": 0}, {"atoms": "Si2–C1", "group": "CH₃", "length_ang": 1.853, "bond_order": 0.8, "charge": -0.93, "angle_from_the_leaving_atom": 88}, {"atoms": "Si2–F3", "group": "F", "length_ang": 1.642, "bond_order": 0.59, "charge": -0.58, "hydrogen_bonds_accepted": 0, "angle_from_the_leaving_atom": 82}, {"atoms": "Si2–F4", "group": "F", "length_ang": 1.685, "bond_order": 0.54, "charge": -0.64, "hydrogen_bonds_accepted": 0, "angle_from_the_leaving_atom": 173}, {"atoms": "Si2–O10", "group": "OH", "length_ang": 1.668, "bond_order": 0.72, "charge": -0.87, "hydrogen_bonds_accepted": 1, "angle_from_the_leaving_atom": 84}]}, {"point": "saddle 5", "what": "Between the two ends of its descents, Si2–O5 breaks.", "unstable_mode_per_cm": "123i", "that_mode_mostly_changes": ["Si2–O5"], "free_energy_at_25_C_kJ_per_mol": {"ωB97M-V": 55.2, "PBE0-D3(BJ)": 58.2, "r²SCAN-D4": 53.9, "LC-ωPBE-D3(BJ)": 57.9, "CCSD(T)": 63.2, "ωB97M-V in C-PCM": 57.6}, "energy_without_thermal_terms_by_ωB97M-V_kJ_per_mol": 4.3, "note": "By ωB97M-V, with the thermal terms, it lies under a neighbouring minimum, and so is no barrier from that side.", "centre": "Si2", "centre's_charge": 1.91, "centre's_neighbours": [{"atoms": "Si2–O5", "group": "OH(Si), which leaves", "length_ang": 2.279, "bond_order": 0.2, "charge": -0.88, "hydrogen_bonds_accepted": 0}, {"atoms": "Si2–C1", "group": "CH₃", "length_ang": 1.842, "bond_order": 0.82, "charge": -0.93, "angle_from_the_leaving_atom": 84}, {"atoms": "Si2–F3", "group": "F", "length_ang": 1.625, "bond_order": 0.61, "charge": -0.58, "hydrogen_bonds_accepted": 0, "angle_from_the_leaving_atom": 79}, {"atoms": "Si2–F4", "group": "F", "length_ang": 1.654, "bond_order": 0.58, "charge": -0.62, "hydrogen_bonds_accepted": 0, "angle_from_the_leaving_atom": 173}, {"atoms": "Si2–O7", "group": "OH", "length_ang": 1.653, "bond_order": 0.74, "charge": -0.88, "hydrogen_bonds_accepted": 1, "angle_from_the_leaving_atom": 81}]}, "the products' complex"], "barrier_at_25_C_kJ_per_mol": {"ωB97M-V": 77.5, "PBE0-D3(BJ)": 72.7, "r²SCAN-D4": 62.8, "LC-ωPBE-D3(BJ)": 73.4, "CCSD(T)": 92.1, "ωB97M-V in C-PCM": 87.5}}, "net_reaction": {"about": "That bond's reaction with the neutral reagent, between separate molecules in the continuum with no explicit water, each at 1 mol/L but for water, which is pure. Against eight measured equilibria, ωB97M-V's net reactions are 28 kJ/mol (109%) too favourable for the four in which HF replaces a borate's OH, and 6 (47%) off on average for the rest.", "smiles": "C[Si](F)(F)O[SiH3] + O >> C[Si](O)(F)F + O[SiH3]", "free_energy_at_25_C_kJ_per_mol": {"ωB97M-V": 4.1, "PBE0-D3(BJ)": 4.6, "r²SCAN-D4": 3.5, "LC-ωPBE-D3(BJ)": 5.9, "CCSD(T)": 6.8, "ωB97M-V in C-PCM": 4.7}, "energy_without_thermal_terms_by_ωB97M-V_kJ_per_mol": 17.0}, "other_saddles_or_held_points": {"about": "These are the structures' own B3LYP-D4 energies, with no thermal terms, above the reactants' complex. None is on the paths above.", "list": [{"between": ["the products' complex", "intermediate 2"], "is_a_saddle": true, "energy_kJ_per_mol": 39.4, "changing_bonds_ang": ["Si–O 1.89", "O–H 1.27", "O–H 1.15"]}, {"between": ["intermediate 3", "intermediate 1"], "is_a_saddle": true, "energy_kJ_per_mol": 70.7, "changing_bonds_ang": ["O–H 2.10", "O–H 1.35", "O–H 1.09"]}, {"between": ["the reactants' complex", "intermediate 3"], "is_a_saddle": true, "energy_kJ_per_mol": 71.2, "changing_bonds_ang": ["O–H 2.15", "O–H 1.12", "O–H 1.30"]}]}, "starts_in_the_search": 11070, "series": ["Si–OSiH₃, with F or CH₃ on the centre, in which what changes is the number of CH₃ groups on the centre", "Si(CH₃)F₂–OSiH₃ with each etchant"], "structures_ang": {"the separate cluster": ["C -0.012 0.998 1.955", "Si -0.721 0.014 0.593", "F -1.211 -1.431 1.115", "F -2.076 0.685 0.035", "O 0.274 -0.210 -0.646", "Si 0.730 -0.794 -2.125", "H 0.265 2.000 1.593", "H 0.892 0.505 2.346", "H -0.739 1.106 2.775", "H -0.249 -0.353 -3.145", "H 2.070 -0.247 -2.428", "H 0.777 -2.272 -2.069"], "the reactants' complex": ["C -1.065 -2.214 -0.919", "Si 0.487 -1.925 -0.002", "F 0.236 -1.080 1.344", "F 1.059 -3.325 0.562", "O 1.694 -1.248 -0.816", "Si 2.292 -0.285 -2.019", "O 1.129 2.156 1.288", "O -0.318 1.211 -0.839", "O -2.505 0.785 0.745", "O -0.992 1.528 2.924", "H -1.465 -1.266 -1.305", "H -0.877 -2.890 -1.768", "H -1.818 -2.677 -0.262", "H 1.299 -0.140 -3.106", "H 3.503 -0.960 -2.543", "H 2.666 1.034 -1.465", "H 1.866 1.564 1.500", "H 0.432 1.953 1.960", "H 0.269 1.596 -0.141", "H -0.395 1.901 -1.515", "H -1.770 0.907 0.093", "H -1.415 2.288 3.351", "H -2.699 -0.164 0.729", "H -1.615 1.253 2.205"], "saddle 1": ["C 0.955 -1.755 -2.241", "Si -0.159 -1.770 -0.774", "F -0.016 -3.339 -0.255", "F -1.763 -1.840 -1.009", "O 0.262 -1.000 0.600", "Si 0.535 -1.245 2.207", "O -2.211 1.358 0.603", "O 0.115 2.710 1.370", "O 1.549 1.915 -0.833", "O -0.633 0.389 -1.487", "H 1.585 -2.657 -2.257", "H 1.603 -0.867 -2.235", "H 0.358 -1.729 -3.166", "H 0.839 0.071 2.814", "H -0.670 -1.825 2.847", "H 1.686 -2.160 2.399", "H -2.504 0.645 1.194", "H -2.998 1.908 0.462", "H 0.458 2.289 2.173", "H -0.730 2.242 1.181", "H 1.110 2.270 -0.019", "H 1.727 2.692 -1.384", "H 0.174 0.946 -1.355", "H -1.275 0.749 -0.836"], "intermediate 1": ["C 0.967 -1.713 -2.168", "Si -0.205 -1.565 -0.738", "F -0.060 -3.164 -0.193", "F -1.820 -1.755 -0.950", "O 0.243 -0.888 0.699", "Si 0.659 -1.384 2.212", "O -2.256 1.498 0.438", "O 0.127 2.650 1.402", "O 1.450 1.894 -0.873", "O -0.609 0.290 -1.354", "H 1.669 -2.547 -2.024", "H 1.538 -0.788 -2.332", "H 0.390 -1.910 -3.087", "H 0.922 -0.163 3.010", "H -0.444 -2.150 2.841", "H 1.882 -2.222 2.180", "H -2.724 0.882 1.024", "H -2.934 2.121 0.130", "H 0.437 2.134 2.163", "H -0.742 2.255 1.166", "H 1.064 2.252 -0.033", "H 1.553 2.661 -1.458", "H 0.188 0.894 -1.276", "H -1.294 0.718 -0.779"], "saddle 2": ["C 1.999 -0.987 -0.767", "Si 0.180 -1.164 -0.374", "F -0.378 -2.537 0.392", "F -0.186 -1.958 -1.871", "O 0.400 -0.433 1.268", "Si -0.170 -0.954 2.720", "O 1.263 1.982 1.267", "O -2.226 0.090 -3.170", "O -0.585 2.529 -0.174", "O -0.945 0.043 -0.736", "H 2.349 0.028 -0.524", "H 2.574 -1.680 -0.130", "H 2.240 -1.204 -1.817", "H 0.119 0.115 3.712", "H 0.501 -2.198 3.175", "H -1.637 -1.185 2.701", "H 0.368 2.370 0.558", "H 2.110 2.065 0.798", "H -1.377 -0.030 -1.621", "H -2.371 -0.788 -3.558", "H -1.330 2.886 0.338", "H -3.116 0.466 -3.081", "H -0.817 1.561 -0.410", "H 1.035 0.983 1.304"], "the products' complex": ["C -2.263 2.016 0.081", "Si -1.303 0.993 1.248", "F -1.522 -0.583 0.968", "F -1.868 1.156 2.753", "O 0.668 -1.148 -1.556", "Si -0.782 -1.503 -2.274", "O 0.276 1.328 1.228", "O 1.642 -2.370 0.685", "O 1.988 -0.264 2.338", "O 1.410 1.397 -1.318", "H -3.329 1.740 0.109", "H -1.890 1.874 -0.944", "H -2.168 3.081 0.344", "H -1.305 -2.724 -1.619", "H -1.739 -0.382 -2.118", "H -0.598 -1.772 -3.724", "H 1.903 -1.083 1.779", "H 1.094 1.514 -0.395", "H 2.370 1.526 -1.279", "H 1.303 -1.964 -0.151", "H 1.727 -0.533 3.233", "H 2.457 -2.829 0.432", "H 0.984 -0.199 -1.528", "H 0.943 0.729 1.708"], "saddle 3": ["C -0.675 -2.063 -1.845", "Si 0.708 -1.035 -1.118", "F 1.859 -0.429 -2.149", "F 1.758 -2.404 -0.869", "O 0.792 -0.677 0.515", "Si 1.486 -1.380 1.825", "O 0.761 2.560 -0.031", "O -0.208 0.523 -1.292", "O -2.281 0.771 0.398", "O -0.931 2.511 1.702", "H -0.400 -3.114 -2.012", "H -1.538 -2.036 -1.158", "H -1.020 -1.632 -2.799", "H 1.107 -0.561 3.004", "H 2.967 -1.400 1.726", "H 0.995 -2.765 2.038", "H 1.639 2.332 0.316", "H -0.087 2.596 0.924", "H 0.449 1.757 -0.582", "H -0.440 0.740 -2.207", "H -1.562 0.603 -0.275", "H -1.408 3.357 1.751", "H -2.404 -0.072 0.862", "H -1.566 1.821 1.277"], "intermediate 2": ["C -2.372 -1.598 0.171", "Si -0.711 -0.776 0.397", "F -0.550 -1.451 2.008", "F -0.709 -0.092 -1.210", "O -0.594 0.786 1.035", "Si -0.818 1.319 2.587", "O 2.481 -0.029 -1.221", "O 1.630 2.103 -0.063", "O 0.775 -1.511 -0.013", "O 0.981 0.080 -3.304", "H -2.875 -1.315 -0.764", "H -2.244 -2.693 0.180", "H -3.032 -1.350 1.018", "H 0.314 0.946 3.468", "H -0.884 2.799 2.509", "H -2.087 0.808 3.155", "H 1.875 -0.690 -0.714", "H 2.048 0.008 -2.147", "H 1.402 2.810 -0.688", "H 2.252 0.877 -0.792", "H 0.769 1.743 0.253", "H 1.149 -2.033 0.713", "H 0.219 -0.043 -2.695", "H 0.983 -0.697 -3.885"], "saddle 4": ["C -2.699 -0.692 0.538", "Si -1.627 0.826 0.413", "F -1.306 1.702 1.783", "F -2.915 1.911 0.069", "O -0.108 -0.155 0.837", "Si 1.015 0.157 2.021", "O -0.842 1.256 -1.013", "O 2.443 -1.068 -1.916", "O 0.435 -1.996 -0.643", "O 1.807 1.520 -1.567", "H -2.276 -1.515 -0.058", "H -3.733 -0.514 0.210", "H -2.721 -1.038 1.586", "H 1.594 1.513 1.874", "H 0.430 0.007 3.374", "H 2.089 -0.851 1.843", "H 1.248 -1.676 -1.192", "H 0.853 1.447 -1.313", "H 2.310 -0.089 -1.777", "H -0.294 -2.160 -1.265", "H 0.145 -1.129 0.050", "H 3.272 -1.289 -1.464", "H 2.236 1.972 -0.825", "H -1.356 1.863 -1.566"], "intermediate 3": ["C -0.568 2.321 1.567", "Si 0.323 0.715 1.812", "F -0.406 -0.476 2.677", "F 1.272 1.163 3.131", "O -0.773 -0.057 0.333", "Si -1.748 -1.428 0.363", "O 0.808 -0.866 -3.186", "O -0.536 1.082 -1.922", "O 1.914 -1.838 -0.896", "O 1.620 0.259 0.868", "H -0.559 2.614 0.506", "H -0.125 3.130 2.165", "H -1.624 2.205 1.862", "H -0.948 -2.605 0.761", "H -2.251 -1.591 -1.019", "H -2.872 -1.218 1.299", "H -0.031 0.416 -2.467", "H 0.190 -1.512 -3.561", "H 0.036 1.864 -1.862", "H -0.669 0.431 -0.575", "H 1.191 -1.305 -2.383", "H 1.499 -2.623 -0.508", "H 2.484 0.438 1.272", "H 1.773 -1.117 -0.238"], "saddle 5": ["C -0.330 1.007 -2.662", "Si -0.501 1.808 -1.012", "F -1.993 1.919 -0.379", "F -0.359 3.414 -1.382", "O -0.846 -0.329 -0.299", "Si -2.117 -0.884 0.618", "O 0.700 1.711 0.119", "O 1.876 -2.139 1.878", "O 1.149 -1.952 -0.715", "O 0.972 0.351 2.526", "H -1.293 0.573 -2.973", "H 0.408 0.193 -2.626", "H -0.014 1.742 -3.418", "H -3.377 -0.775 -0.153", "H -2.231 -0.094 1.866", "H -1.853 -2.305 0.951", "H -0.069 -0.950 -0.481", "H 1.198 2.533 0.257", "H 1.569 -1.243 2.172", "H 2.823 -2.165 2.083", "H 1.846 -1.512 -1.226", "H 1.521 -2.063 0.201", "H 0.118 0.348 2.985", "H 0.803 0.811 1.672"]}, "run_times": ["search by a learned potential (OrbMol-v2) plus a model of solvation (24 atoms): 667 s on 32 vCPUs (AMD EPYC).", "convergence of saddles, with the descents to their ends, by B3LYP-D4 in C-PCM water, in PySCF, 7 runs (24 atoms): 223 to 1,266 s each on 8 vCPUs (AMD EPYC, Intel Xeon).", "relaxation of the lowest candidates by B3LYP-D4 in C-PCM water, in PySCF, 5 runs (24 atoms): 237 to 462 s each on 8 vCPUs (AMD EPYC, Intel Xeon).", "vibrations by B3LYP-D4 in C-PCM water, in PySCF, 10 runs (24 atoms): 487 to 694 s each on 16 vCPUs (AMD EPYC, Intel Xeon).", "def2-TZVPD single points in PySCF, in four functionals in SMD water, and in ωB97M-V also in C-PCM and a vacuum, 17 runs (3 to 24 atoms): 18 to 854 s each on 4 vCPUs (AMD EPYC, Intel Xeon).", "search by a learned potential (OrbMol-v2) plus a model of solvation, 2 runs (12 atoms): 91 to 287 s each on 16 vCPUs (AMD EPYC).", "relaxation of the lowest candidates by B3LYP-D4 in C-PCM water, in PySCF, 5 runs (3 to 12 atoms): 17 to 420 s each on 4 vCPUs (AMD EPYC, Intel Xeon).", "vibrations by B3LYP-D4 in C-PCM water, in PySCF, 5 runs (3 to 12 atoms): 7 to 296 s each on 4 vCPUs (AMD EPYC, Intel Xeon).", "search by a learned potential (OrbMol-v2) plus a model of solvation, 3 runs (3 to 9 atoms): 10 to 171 s each on 4 vCPUs (AMD EPYC)."]}